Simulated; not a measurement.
{"formula": "Na4TeO5", "space_group": "P-1", "property": "infrared spectrum", "method": {"name": "r²SCAN, from the harmonic vibrations at Γ and the Born charges", "program": "dft", "known_error": "In our tests of r²SCAN on 200 measured infrared and Raman lines of 41 crystals, half of the frequencies were within 1.6% and nine in ten within 7%, soft ones worst, but no intensity was compared with a measurement."}, "notes": ["By symmetry, the optical modes are 27Ag, seen in Raman spectra alone; and 30Au, seen in infrared spectra alone.", "Only a few kinds of bond are examined in naming a mode's motion, so it may also stretch others.", "The lines are at their harmonic, transverse frequencies. Stability away from Γ wasn't calculated. Intensities are areas, averaged over directions and for a mole of the formula as it's written. A relative one has the largest as 100, and is null where symmetry forbids the line. Only the main shares of the kinetic energy are given.", "The values leave out spin–orbit coupling.", "The remaining notes are on the crystal's structure and ground state.", "The gap in r²SCAN is typically 20 to 30% too narrow, by our tests."], "caution": "Some of these results are doubtful; see the notes after them.", "values": {"infrared_active_lines": 30, "strongest_line_cm-1": 614, "its_intensity_km_per_mol": 501, "total_intensity_km_per_mol": 3834, "highest_polar_longitudinal_frequency_cm-1": 706, "lines": [{"frequency_cm-1": 45, "symmetry": "Au", "relative_intensity": 13, "raman_active": false, "kinetic_energy": "Na 92%"}, {"frequency_cm-1": 94, "symmetry": "Ag", "relative_intensity": null, "raman_active": true, "kinetic_energy": "Na 44%, Te 40%, O 16%"}, {"frequency_cm-1": 104, "symmetry": "Au", "relative_intensity": 20, "raman_active": false, "kinetic_energy": "Na 87%"}, {"frequency_cm-1": 133, "symmetry": "Ag", "relative_intensity": null, "raman_active": true, "kinetic_energy": "Te 45%, Na 29%, O 26%", "motion": "turns Te₂O₁₀ groups"}, {"frequency_cm-1": 151, "symmetry": "Ag", "relative_intensity": null, "raman_active": true, "kinetic_energy": "Na 70%, Te 23%"}, {"frequency_cm-1": 158, "symmetry": "Au", "relative_intensity": 11, "raman_active": false, "kinetic_energy": "Na 88%"}, {"frequency_cm-1": 160, "symmetry": "Au", "relative_intensity": 0, "raman_active": false, "kinetic_energy": "Na 83%, O 16%"}, {"frequency_cm-1": 174, "symmetry": "Ag", "relative_intensity": null, "raman_active": true, "kinetic_energy": "Na 88%"}, {"frequency_cm-1": 179, "symmetry": "Au", "relative_intensity": 5, "raman_active": false, "kinetic_energy": "Na 90%"}, {"frequency_cm-1": 184, "symmetry": "Ag", "relative_intensity": null, "raman_active": true, "kinetic_energy": "Na 87%"}, {"frequency_cm-1": 200, "symmetry": "Au", "relative_intensity": 6, "raman_active": false, "kinetic_energy": "Na 81%"}, {"frequency_cm-1": 201, "symmetry": "Ag", "relative_intensity": null, "raman_active": true, "kinetic_energy": "Na 71%, Te 22%"}, {"frequency_cm-1": 203, "symmetry": "Au", "relative_intensity": 1, "raman_active": false, "kinetic_energy": "Na 80%"}, {"frequency_cm-1": 206, "symmetry": "Ag", "relative_intensity": null, "raman_active": true, "kinetic_energy": "Na 75%"}, {"frequency_cm-1": 214, "symmetry": "Ag", "relative_intensity": null, "raman_active": true, "kinetic_energy": "Na 52%, O 29%, Te 20%"}, {"frequency_cm-1": 217, "symmetry": "Au", "relative_intensity": 11, "raman_active": false, "kinetic_energy": "Na 85%"}, {"frequency_cm-1": 224, "symmetry": "Au", "relative_intensity": 2, "raman_active": false, "kinetic_energy": "Na 80%"}, {"frequency_cm-1": 233, "symmetry": "Ag", "relative_intensity": null, "raman_active": true, "kinetic_energy": "Na 58%, Te 22%, O 21%"}, {"frequency_cm-1": 240, "symmetry": "Ag", "relative_intensity": null, "raman_active": true, "kinetic_energy": "Na 91%"}, {"frequency_cm-1": 240, "symmetry": "Au", "relative_intensity": 0, "raman_active": false, "kinetic_energy": "Na 84%"}, {"frequency_cm-1": 242, "symmetry": "Au", "relative_intensity": 0, "raman_active": false, "kinetic_energy": "Na 79%, O 17%"}, {"frequency_cm-1": 245, "symmetry": "Au", "relative_intensity": 3, "raman_active": false, "kinetic_energy": "Na 86%"}, {"frequency_cm-1": 264, "symmetry": "Ag", "relative_intensity": null, "raman_active": true, "kinetic_energy": "Na 44%, O 42%"}, {"frequency_cm-1": 267, "symmetry": "Au", "relative_intensity": 31, "raman_active": false, "kinetic_energy": "Na 68%, O 31%"}, {"frequency_cm-1": 277, "symmetry": "Ag", "relative_intensity": null, "raman_active": true, "kinetic_energy": "O 68%, Na 27%", "motion": "turns Te₂O₁₀ groups"}, {"frequency_cm-1": 283, "symmetry": "Ag", "relative_intensity": null, "raman_active": true, "kinetic_energy": "O 53%, Na 43%"}, {"frequency_cm-1": 290, "symmetry": "Au", "relative_intensity": 21, "raman_active": false, "kinetic_energy": "O 57%, Na 41%"}, {"frequency_cm-1": 291, "symmetry": "Ag", "relative_intensity": null, "raman_active": true, "kinetic_energy": "Na 75%, O 17%"}, {"frequency_cm-1": 297, "symmetry": "Au", "relative_intensity": 14, "raman_active": false, "kinetic_energy": "Na 65%, O 34%"}, {"frequency_cm-1": 298, "symmetry": "Au", "relative_intensity": 13, "raman_active": false, "kinetic_energy": "Na 58%, O 36%"}, {"frequency_cm-1": 319, "symmetry": "Au", "relative_intensity": 15, "raman_active": false, "kinetic_energy": "Na 64%, O 33%"}, {"frequency_cm-1": 323, "symmetry": "Ag", "relative_intensity": null, "raman_active": true, "kinetic_energy": "O 77%, Na 19%", "motion": "bends Te₂O₁₀ groups"}, {"frequency_cm-1": 326, "symmetry": "Ag", "relative_intensity": null, "raman_active": true, "kinetic_energy": "O 93%", "motion": "bends Te₂O₁₀ groups"}, {"frequency_cm-1": 328, "symmetry": "Au", "relative_intensity": 9, "raman_active": false, "kinetic_energy": "O 58%, Na 41%", "motion": "bends Te₂O₁₀ groups"}, {"frequency_cm-1": 354, "symmetry": "Au", "relative_intensity": 19, "raman_active": false, "kinetic_energy": "O 86%", "motion": "bends Te₂O₁₀ groups"}, {"frequency_cm-1": 361, "symmetry": "Ag", "relative_intensity": null, "raman_active": true, "kinetic_energy": "O 86%", "motion": "bends Te₂O₁₀ groups"}, {"frequency_cm-1": 380, "symmetry": "Au", "relative_intensity": 84, "raman_active": false, "kinetic_energy": "O 77%", "motion": "bends Te₂O₁₀ groups"}, {"frequency_cm-1": 386, "symmetry": "Au", "relative_intensity": 66, "raman_active": false, "kinetic_energy": "O 85%", "motion": "bends Te₂O₁₀ groups"}, {"frequency_cm-1": 387, "symmetry": "Ag", "relative_intensity": null, "raman_active": true, "kinetic_energy": "O 98%", "motion": "bends Te₂O₁₀ groups"}, {"frequency_cm-1": 443, "symmetry": "Au", "relative_intensity": 35, "raman_active": false, "kinetic_energy": "O 88%", "motion": "bends Te₂O₁₀ groups"}, {"frequency_cm-1": 450, "symmetry": "Ag", "relative_intensity": null, "raman_active": true, "kinetic_energy": "O 88%", "motion": "bends Te₂O₁₀ groups"}, {"frequency_cm-1": 452, "symmetry": "Au", "relative_intensity": 54, "raman_active": false, "kinetic_energy": "O 84%", "motion": "bends Te₂O₁₀ groups"}, {"frequency_cm-1": 457, "symmetry": "Ag", "relative_intensity": null, "raman_active": true, "kinetic_energy": "O 91%", "motion": "bends Te₂O₁₀ groups"}, {"frequency_cm-1": 468, "symmetry": "Au", "relative_intensity": 60, "raman_active": false, "kinetic_energy": "O 77%, Te 20%", "motion": "stretches Te–O"}, {"frequency_cm-1": 470, "symmetry": "Ag", "relative_intensity": null, "raman_active": true, "kinetic_energy": "O 99%", "motion": "bends Te₂O₁₀ groups"}, {"frequency_cm-1": 474, "symmetry": "Ag", "relative_intensity": null, "raman_active": true, "kinetic_energy": "O 92%", "motion": "bends Te₂O₁₀ groups"}, {"frequency_cm-1": 479, "symmetry": "Au", "relative_intensity": 10, "raman_active": false, "kinetic_energy": "O 95%", "motion": "bends Te₂O₁₀ groups"}, {"frequency_cm-1": 501, "symmetry": "Au", "relative_intensity": 29, "raman_active": false, "kinetic_energy": "O 92%", "motion": "stretches Te–O"}, {"frequency_cm-1": 544, "symmetry": "Ag", "relative_intensity": null, "raman_active": true, "kinetic_energy": "O 100%", "motion": "stretches Te–O symmetrically"}, {"frequency_cm-1": 589, "symmetry": "Au", "relative_intensity": 32, "raman_active": false, "kinetic_energy": "O 95%", "motion": "stretches Te–O antisymmetrically"}, {"frequency_cm-1": 598, "symmetry": "Ag", "relative_intensity": null, "raman_active": true, "kinetic_energy": "O 90%", "motion": "stretches Te–O antisymmetrically"}, {"frequency_cm-1": 614, "symmetry": "Au", "relative_intensity": 100, "raman_active": false, "kinetic_energy": "O 87%", "motion": "stretches Te–O antisymmetrically"}, {"frequency_cm-1": 617, "symmetry": "Ag", "relative_intensity": null, "raman_active": true, "kinetic_energy": "O 91%", "motion": "stretches Te–O antisymmetrically"}, {"frequency_cm-1": 633, "symmetry": "Au", "relative_intensity": 72, "raman_active": false, "kinetic_energy": "O 90%", "motion": "stretches Te–O antisymmetrically"}, {"frequency_cm-1": 633, "symmetry": "Ag", "relative_intensity": null, "raman_active": true, "kinetic_energy": "O 89%", "motion": "stretches Te–O antisymmetrically"}, {"frequency_cm-1": 665, "symmetry": "Au", "relative_intensity": 25, "raman_active": false, "kinetic_energy": "O 97%", "motion": "stretches Te–O"}, {"frequency_cm-1": 685, "symmetry": "Ag", "relative_intensity": null, "raman_active": true, "kinetic_energy": "O 93%", "motion": "stretches Te–O symmetrically"}]}, "structure": {"cell": {"a": 5.673, "b": 5.7, "c": 8.502, "alpha": 101.64, "beta": 108.89, "gamma": 102.53}, "sites": [["Na", "1a", 0, 0, 0], ["Na", "1g", 0, 0.5, 0.5], ["Na", "2i", 0.1878, 0.4825, 0.9009], ["Na", "2i", 0.1969, 0.0031, 0.4009], ["Na", "2i", 0.3833, 0.5038, 0.3035], ["Te", "2i", 0.4011, 0.9944, 0.7967], ["O", "2i", 0.0659, 0.7771, 0.7603], ["O", "2i", 0.2428, 0.2099, 0.6861], ["O", "2i", 0.2579, 0.7862, 0.1541], ["O", "2i", 0.4096, 0.7752, 0.5979], ["O", "2i", 0.4239, 0.1933, 0.0378]], "relaxed_in": "r²SCAN", "starting_structure": "a measured one from the Crystallography Open Database"}, "ground_state": {"method": "r²SCAN", "program": "dft", "energy_above_hull_meV_per_atom": 0, "magnetic_order": "none"}, "notes_on_the_results": {"notes": ["The second strongest line, at 380 cm⁻¹, is 84% as strong as the strongest, so a small error could make them change places.", "The Born charges, as means over directions and each element's atoms, are 1.05 for Na, 4.24 for Te and −1.69 for O. A line's dipole needn't follow from the mean Born charges, since their principal values run from 0.67 to 1.32 for Na and from −2.53 to −1.21 for O."]}, "run_times": {"this_property": ["r²SCAN DFPT Γ-point phonons, permittivity and Born charges with their ground state (20 atoms, 48 k-points, further k-points of its own for the field's response): 1.9 min on 16 vCPUs (Intel Xeon)."]}}